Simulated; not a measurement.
{"formula": "Sm3SbO3", "space_group": "C2/m", "property": "electronic permittivity and Born charges", "method": {"name": "HSE06 perturbation theory, with the ions held, on the structure from r²SCAN", "program": "our DFT code", "known_error": "In our tests of HSE06 on 19 crystals without moments, the electronic permittivity was typically 2% from the measured one, and at worst 35% too low, but no tested crystal had 4f in the core."}, "notes": ["The structure's stability wasn't tested in HSE06.", "The values leave out spin–orbit coupling.", "The remaining notes are on the crystal's structure and ground state.", "Sm is calculated as trivalent, with its 4f electrons held in the core, so their moment and levels are left out. Its PAW file is pslibrary's, regenerated with an added f projector that was set by agreement with VASP.", "Sm's empty 4f level may really lie below the conduction band, and narrow the gap.", "The ground state's values with spin–orbit coupling are our DFT code's without it, plus the changes that VASP finds in r²SCAN, since our DFT code can't add it with our PAW files that hold 4f electrons in the core."], "caution": "Some of these results are doubtful; see the notes after them.", "structure": {"cell": {"a": 13.421, "b": 3.962, "c": 11.985, "beta": 118.65}, "sites": [["Sm", "4i", 0.1196, 0, 0.442], ["Sm", "4i", 0.1287, 0, 0.8987], ["Sm", "4i", 0.3446, 0, 0.7931], ["Sb", "4i", 0.379, 0, 0.3188], ["O", "4i", 0.0638, 0, 0.1991], ["O", "4i", 0.3105, 0, 0.5898], ["O", "4i", 0.3382, 0, 0.9876]], "relaxed_in": "r²SCAN", "starting_structure": "a measured one from the Crystallography Open Database"}, "values": {"electronic_permittivity": null, "refractive_index": null, "principal_refractive_indices": null, "birefringence": null, "reflectance_below_the_gap": null, "electronic_polarisability_Å3_per_formula_unit": null, "electronic_permittivity_tensor": null, "born_charges_e": null}, "ground_state": {"method": "r²SCAN", "program": "our DFT code", "energy_above_hull_meV_per_atom": 23, "magnetic_order_without_4f_moments": "none"}, "notes_on_the_results": {"notes": ["The numbers that follow are only as calculated, and are too unsure to count as results. The response to a field didn't converge with the k-points of our usual mesh, and no finer one was run.", "Electronic permittivity ε∞, with the ions held: 8.97 along b, and from 6.03 to 6.68 in the plane of a and c, with a mean of 7.23. Well below the gap and above the vibrations, the mean gives a refractive index of 2.688, and the birefringence is 0.540.", "Born charges in e, as means over directions, with their range over an element's sites: Sm +4.01 to +4.31, Sb −3.01, O −3.41 to −3.08.", "Where the gap without exact exchange is narrow or closed, as it is here, HSE06's electronic permittivity can be far off.", "The remaining notes are on the crystal's structure and ground state.", "At its size, the gap in r²SCAN is typically 20 to 40% too narrow, by our tests, and can be under half the real one."]}, "run_times": {"this_property": ["Our DFT code, HSE06 single point (14 atoms, 36 k-points): 99 s on 16 vCPUs (AMD EPYC).", "Our DFT code, HSE06 DFPT permittivity and Born charges with their ground state (14 atoms, 36 k-points): 18 min on 32 vCPUs (Intel Xeon).", "Our DFT code, r²SCAN DFPT permittivity and Born charges with their ground state, 2 runs (14 atoms): 87 s (36 k-points) and 12 min (108 k-points, 1,024-point k-mesh for the field's response in a reduced basis) on 16 vCPUs (AMD EPYC).", "Together these used 13 vCPU-hours."]}}